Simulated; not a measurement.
{"material": "amorphous Sn₇₀Ge₃₀ oxide", "nominal_atomic_percent": {"Ge": 10.0, "O": 66.67, "Sn": 23.33}, "how_its_cells_were_made": "The learned potential PET-MAD-S 1.6 cooled 6 melts of about 100 atoms (starting temperature 3400 to 3600 K) at 75 to 80 K/ps, with its pressure corrected to DFT's, to 45% of their starting temperature, and then to 300 K in a few ps. VASP, in r²SCAN+rVV10 without spin, then relaxed each glass's atoms and volume at 0 K. Springs kept the hot anions from pairing. So fast a quench leaves more disorder than a real glass has, and the composition may really crystallise or unmix.", "cell": "Number 1 of 6. One cell's values scatter about the glass's.", "atoms_in_the_cell": {"Ge": 10, "O": 66, "Sn": 23}, "structure": {"method": "A learned potential's quench, last relaxed in r²SCAN+rVV10 by our DFT code.", "cubic_cell_side_angstrom": 10.914, "positions_angstrom": {"Ge": [[0.73, 5.81, 8.28], [6.75, 3.32, 7.66], [3.01, 9.64, 5.49], [8.81, 9.93, 10.58], [2.06, 2.58, 2.5], [6.11, 3.98, 1.94], [5.73, 8.97, 9.78], [5.98, 4.9, 4.83], [8.36, 0.17, 2.66], [8.38, 5.63, 8.54]], "O": [[10.12, 5.69, 9.17], [1.54, 4.37, 8.79], [3.15, 3.1, 6.68], [0.61, 7.16, 0.44], [2.71, 0.3, 6.46], [8.36, 9.84, 1.33], [5.5, 8.41, 3.29], [1.32, 9.67, 4.82], [5.97, 2.71, 0.69], [5.91, 4.36, 6.51], [0.68, 10.09, 0.83], [3.24, 5.72, 7.13], [7.49, 1.89, 7.11], [9.88, 3.33, 0.15], [3.06, 1.32, 9.19], [8.92, 10.53, 7.36], [9.08, 3.43, 4.14], [7.91, 8.97, 4.89], [3.4, 3.31, 10.31], [9.38, 0.53, 9.96], [7.81, 4.15, 1.39], [0.44, 5.98, 6.58], [0.25, 2.28, 8.72], [3.08, 8.91, 9.83], [8.03, 0.52, 4.47], [5.33, 5.43, 1.44], [6.01, 10.27, 6.6], [6.86, 1.27, 9.83], [10.03, 10.45, 3.35], [8.0, 7.05, 7.57], [9.85, 8.59, 10.12], [2.75, 2.92, 4.24], [3.52, 3.47, 2.01], [5.56, 8.66, 0.53], [2.9, 7.81, 5.04], [4.33, 5.52, 4.48], [8.71, 4.57, 7.0], [10.17, 8.5, 5.97], [1.4, 1.87, 0.99], [7.9, 6.37, 10.16], [6.44, 10.83, 2.76], [10.86, 0.81, 6.18], [1.58, 0.98, 3.43], [7.43, 9.54, 9.48], [3.02, 9.1, 2.41], [0.78, 3.5, 5.83], [3.88, 5.72, 9.66], [5.25, 2.93, 8.58], [6.98, 6.26, 4.65], [7.58, 4.03, 9.11], [5.11, 10.54, 9.07], [4.16, 0.48, 0.88], [1.46, 7.32, 8.75], [4.25, 10.38, 4.48], [0.57, 7.87, 3.03], [5.44, 7.75, 8.61], [6.17, 3.61, 3.65], [8.64, 1.68, 1.78], [1.48, 4.79, 0.5], [0.99, 10.14, 8.72], [9.81, 6.25, 4.64], [2.92, 6.44, 1.89], [1.56, 5.78, 4.2], [9.88, 5.68, 1.83], [3.31, 8.94, 7.16], [0.63, 3.78, 2.77]], "Sn": [[3.05, 10.5, 8.42], [9.59, 3.59, 2.25], [3.52, 7.3, 8.44], [1.69, 1.7, 5.47], [8.39, 7.23, 5.66], [3.89, 7.29, 3.38], [4.81, 9.89, 1.91], [7.04, 0.17, 8.04], [9.54, 10.35, 5.36], [3.54, 4.94, 0.63], [0.7, 7.49, 5.0], [0.96, 5.96, 2.16], [1.08, 8.81, 10.32], [0.97, 3.05, 10.4], [1.1, 9.93, 2.74], [3.55, 4.04, 8.39], [4.71, 1.66, 10.32], [9.62, 6.66, 0.09], [6.26, 10.12, 4.67], [7.98, 2.61, 10.82], [2.66, 4.6, 5.4], [10.5, 0.56, 8.23], [10.02, 4.44, 5.51]]}}, "density": {"method": "The volume that VASP's r²SCAN+rVV10 gave after the learned potential's quench.", "known_error": "It was 4% from the measured density (root mean square) in 45 oxide glasses and dense films.", "g_per_cm3": 5.76}, "thermal_conductivity": {"method": "Calculated by the harmonic theory of Allen and Feldman, in r²SCAN+rVV10 without spin, by our plane-wave PAW DFT code. That relaxed the cell's atoms again at its volume, to 0.003 eV/Å, and found its force constants by perturbation theory, at 500 eV and Γ. They were interpolated to 4×4×4 wavevectors, with the long-ranged forces of the Born charges. A mode's diffusivity sums its couplings to the others by the heat flux, and we gave that sum's delta function a Gaussian's standard deviation of 1.1 meV, which is four spacings of the lower half of the modes. The modes have Bose–Einstein statistics, and the structure is frozen at every temperature. Anharmonicity, the long free paths of sound waves, any electrons' heat and a film's interfaces are left out.", "known_error": "It usually reads low, and it failed its check on films. For about 55 bulk oxide glasses at room temperature, it gave a median 0.8 of the measured value, and 0.65 to 1.1 for eight in ten. About a quarter of those were measured as diffusivities, which we multiplied by our own heat capacities. For 19 oxide and nitride films the median was 0.8 too, but that range was 0.5 to 1.6, and it predicted the changes between one laboratory's films no better than assuming none. In–Zn and In–Ga–Zn oxides read 0.45 to 0.75, and no oxide of Hf or Zr could be checked. Other temperatures are nearly unchecked, and the cold values can be much lower still, as Si₃N₄'s was at 100 K.", "at_300_k_w_per_m_k": 0.705, "along_x_y_and_z_at_300_k_w_per_m_k": [0.717, 0.655, 0.742], "by_temperature_w_per_m_k": {"100 K": 0.384, "150 K": 0.512, "200 K": 0.6, "250 K": 0.661, "300 K": 0.705, "400 K": 0.759, "500 K": 0.789, "600 K": 0.807}}, "dielectric_response": {"method": "Perturbation theory in r²SCAN+rVV10 by our DFT code, on a shifted 2×2×2 mesh, with the ions' part from the harmonic modes at Γ. One soft mode can dominate that part in a cell.", "known_error": "These weren't themselves checked against measurements. In 356 oxide cells both constants were a median 2% above those of a method in VASP, whose static constant erred by about 25% against measured oxides. That one was 1.6 to 1.8 times too high for five of nine films with much La or Zr, and only 0.4 to 0.6 of the four highest measured constants, those of Nb₂O₅, SrTa₂O₆, LaLuO₃ and a bismuth borate.", "electronic_dielectric_constant": 3.86, "static_dielectric_constant": 12.2, "mean_born_charges_e": {"Ge": 3.63, "O": -1.96, "Sn": 4.05}}, "run_times": ["r²SCAN+rVV10 relaxation, perturbation theory with a field and Allen–Feldman sums in our DFT code (99 atoms): 512 s on 16 vCPUs (AMD EPYC)."]}